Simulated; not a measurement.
{"formula": "La8GeP5", "space_group": "I-4", "property": "Bader charges", "method": {"name": "r²SCAN+rVV10, with Bader's analysis of the density", "program": "our DFT code", "known_error": "In our tests on over 100 crystals, our DFT code's and VASP's mean charges of an element differed by 0.01 e in the median, and by about 0.3 e at most, in perchlorates, where our DFT code's match a calculation with all the electrons."}, "notes": ["Sites are numbered by element in the order of the structure's list, and are given only where an element's atoms differ by 0.05 e or more.", "A Bader charge is not an oxidation state: in a salt it's usually smaller, and in an alloy it also counts how the atoms share the space.", "Our own script averages the atoms' charges, and gives any maximum of the density on a bond between two like atoms of a non-metal or metalloid to those atoms.", "Electrons between the atoms, as in an electride, count as an atom's unless the density has a maximum there."], "caution": "The crystal's structure or ground state is in some doubt; see the notes after the results.", "structure": {"cell": {"a": 9.056, "c": 9.02}, "sites": [["La", "8g", 0.0611, 0.3252, 0.9387], ["La", "8g", 0.0684, 0.1852, 0.3087], ["Ge", "2a", 0, 0, 0], ["P", "2c", 0, 0.5, 0.25], ["P", "8g", 0.128, 0.2452, 0.6255]], "relaxed_in": "r²SCAN+rVV10", "starting_structure": "a calculated one from the Alexandria database"}, "values": {"mean_charges_e": {"La": 1.37, "Ge": -1.81, "P": -1.82}, "charges_of_unlike_sites_e": {"La1": 1.33, "La2": 1.41}, "mean_basin_volumes_Å3": {"La": 23.5, "Ge": 32.6, "P": 29.8}}, "ground_state": {"method": "r²SCAN+rVV10", "program": "our DFT code", "energy_above_hull_meV_per_atom": 22, "magnetic_order": "ferromagnetic", "kind_of_order_is_decided_in_this_method": false}, "notes_on_the_results": {"notes": ["The remaining notes are on the crystal's structure and ground state.", "DFT often gives a metal weak moments that the real one lacks, so this one's may not be real."]}, "run_times": {"this_property": ["Our DFT code, r²SCAN+rVV10 single point with Bader charges (14 atoms, 256 k-points, spin-polarised): 72 s on 16 vCPUs (AMD EPYC)."]}}